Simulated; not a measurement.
{"formula": "LiMg2InTe4", "space_group": "I-42m", "property": "spin–orbit splittings at the band edges", "method": {"name": "r²SCAN with spin–orbit coupling", "program": "dft", "known_error": "In our tests on 11 semiconductors with no atom heavier than tellurium, r²SCAN's split-off energies were typically 5% under the measured ones (in Carrier and Wei, arXiv:cond-mat/0403409), while its gaps are usually too narrow, and its spin splittings have had only one test against measurement (Sakano et al., arXiv:1205.3005)."}, "notes": ["The bands, and so the gap, were made self-consistent with spin–orbit coupling, with no atom moved.", "Coordinates of k are in the reciprocal axes of the conventional cell.", "The remaining notes are on the crystal's structure and ground state.", "The gap in r²SCAN+rVV10 is typically 20 to 30% too narrow, by our tests.", "With spin–orbit coupling a gap in r²SCAN+rVV10 is usually too narrow, so it needn't be nearer the real one than the gap without."], "structure": {"cell": {"a": 6.455, "c": 12.707}, "sites": [["Li", "2a", 0, 0, 0], ["Mg", "4d", 0, 0.5, 0.25], ["In", "2b", 0, 0, 0.5], ["Te", "8i", 0.2469, 0.2469, 0.1244]], "relaxed_in": "r²SCAN+rVV10", "starting_structure": "a calculated one, made by putting other elements into a structure from the Materials Project or the Crystallography Open Database and relaxing it with the learned potential PET-OMat"}, "values": {"r²SCAN_gap_without_the_coupling_eV": 2.27, "r²SCAN_gap_with_the_coupling_eV": 2.04, "valence_top_at": "Γ", "conduction_bottom_at": "zone-boundary point k = (0, 0, 1)", "valence_split_off_energy_eV": 0.82, "valence_spin_splitting_meV": 0, "valence_spin_splitting_coefficient_α_eV_Å": "under 0.05", "conduction_spin_splitting_meV": 0, "conduction_spin_splitting_coefficient_α_eV_Å": 0.13}, "ground_state": {"method": "r²SCAN+rVV10", "program": "dft", "energy_above_hull_meV_per_atom": 3, "magnetic_order": "none"}, "notes_on_the_results": {"notes": ["Without the coupling, the valence edge at Γ has three levels within 50 meV. With it, the second pair of levels there lies 33 meV lower than the first, and the third 841 meV lower. That fits one threefold level which the crystal field has split, with a split-off energy of 823 meV, though the levels' orbitals weren't examined.", "Without the coupling, the conduction edge isn't a threefold level that lies clear of the other bands, so it gets no split-off energy.", "Spins at the valence edge: the band's two branches lie within 1 meV of each other. Near Γ they have no splitting that is linear in k, or one with a coefficient under 0.05 eV Å. The fit gives about 0.049, which is too small to be resolved here.", "Spins at the conduction edge: the band's two branches lie within 1 meV of each other. Near the zone-boundary point k = (0, 0, 1) they part by 2αk, with a linear coefficient α of 0.13 eV Å across [0 0 1] and next to nothing along it. The spins turn the opposite way to k as k goes round the point, in Dresselhaus's pattern. Their component along any one axis makes up at most 50% of their squared length, with each direction of k weighted by its splitting squared. Rashba's pattern makes up 0% of the spins' squared length, with the same weights."]}, "run_times": {"this_property": ["r²SCAN single point, 2 runs (8 atoms): 5 s (32 k-points) and 23 s (147 k-points) on 4 vCPUs (Intel Xeon).", "r²SCAN single point with band energies, 2 runs (8 atoms, 32 k-points): 8 s (bands at 39 k-points) and 12 s (bands at 13 k-points) on 4 vCPUs.", "r²SCAN+SOC single point with band energies (8 atoms, 32 k-points, with a search for the band edges over many further k-points): 44 s on 16 vCPUs (Intel Xeon).", "Together these used 15 vCPU-minutes."]}}